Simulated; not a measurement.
{"formula": "Ta2Nb3", "space_group": "Fmmm", "property": "electric field gradients and quadrupole couplings", "method": {"name": "r²SCAN", "program": "dft", "known_error": "In our tests on 74 crystals, 83 quadrupole couplings of various elements lay typically 10% from the measured ones, and within 25% four times in five, though small ones can be far off."}, "notes": ["The gradients are for atoms at rest. Vzz is the tensor's principal value of largest size. A coupling is the size of eQVzz/h, for the isotope's tabulated quadrupole moment Q (Stone, IAEA, INDC(NDS)-0833, 2021). A site's number counts its element's sites in the structure's order.", "Spin–orbit coupling is left out, which can move the gradients at and beside Ta. In our tests it moved some heavy elements' by next to nothing, and Bi's in Bi₂Se₃ by over half."], "caution": "Some of these results are doubtful; see the notes after them.", "values": {"sites": {"Ta": {"Vzz_1e21_V_per_m2": 3.29, "asymmetry": 0.16, "isotope": "181Ta", "quadrupole_coupling_size_MHz": 252, "highest_NQR_line_MHz": 53.9}, "Nb1": {"Vzz_1e21_V_per_m2": -1.07, "asymmetry": 0.04, "Vzz_axis": "along c", "isotope": "93Nb", "quadrupole_coupling_size_MHz": 8.32, "highest_NQR_line_MHz": 1.39}, "Nb2": {"Vzz_1e21_V_per_m2": -1.25, "asymmetry": 0.19, "Vzz_axis": "along c", "isotope": "93Nb", "quadrupole_coupling_size_MHz": 9.67, "highest_NQR_line_MHz": 1.61}}}, "structure": {"cell": {"a": 3.305, "b": 4.662, "c": 23.418}, "sites": [["Ta", "8i", 0, 0, 0.2003], ["Nb", "4a", 0, 0, 0], ["Nb", "8i", 0, 0, 0.3996]], "relaxed_in": "r²SCAN", "starting_structure": "a calculated one, made by putting other elements into a structure from the Materials Project or the Crystallography Open Database and relaxing it with the learned potential PET-OMat"}, "ground_state": {"method": "r²SCAN", "program": "dft", "energy_above_hull_meV_per_atom": 3, "magnetic_order": "none"}, "notes_on_the_results": {"notes": ["At Nb1, a coarser mesh of k-points changes the gradient by 9%.", "At Nb2, a coarser mesh of k-points changes the gradient by 8%.", "By Löwdin's projections, Nb1's d orbitals hold 4.36 electrons, and dxy + dx²−y² − (dxz + dyz)/2 − dz² is +0.01, with z along the axis of Vzz; Nb2's d orbitals hold 4.37 electrons, and dxy + dx²−y² − (dxz + dyz)/2 − dz² is −0.01, with z along the axis of Vzz. These counts move charge from anions to cations, so they compare only between sites with like neighbours, and to about 0.03 electron. A positive imbalance makes Vzz more positive, but uneven p orbitals, which aren't counted, often outweigh it.", "At Ta, a coarser mesh of k-points may change the gradient by up to a quarter, or by 0.04 × 10²¹ V/m² where it is small."]}, "run_times": {"this_property": ["r²SCAN single point with electric field gradients (5 atoms, 4,375 k-points): 13 s on 16 vCPUs (AMD EPYC).", "r²SCAN single point with electric field gradients (5 atoms, 2,240 k-points): 30 s on 4 vCPUs (AMD EPYC).", "r²SCAN single point (5 atoms, 945 k-points): 22 s on 4 vCPUs (AMD EPYC).", "Together these used 6.9 vCPU-minutes."]}}